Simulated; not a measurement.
{"formula": "AuTeBr", "space_group": "P2_1/c", "property": "one free layer's structure and bands, and the energy to peel it off the crystal", "method": {"name": "r²SCAN+rVV10, with HSE06 for the gap that is marked so", "program": "dft", "known_error": "In our tests its exfoliation energies lay within the wide scatter of measurements for three crystals and 35% under the one measurement for a fourth, the gaps of 11 monolayers were on average a fifth narrower than tunnelling spectra give on a substrate (which itself narrows them), and the ionisation energies of three dichalcogenides were within 0.15 eV of the usual values on a substrate, so that with the narrow gaps their affinities came out 0.4 to 0.6 eV too large, while wide-gap BN's ionisation energy was 1.5 eV too small. Those tests were all without HSE06."}, "notes": ["X lies along the layer's a, and Y along its b.", "The layer's other figures leave out spin–orbit coupling.", "The shortest contact between the crystal's layers is Br–Br.", "The layer was relaxed with about 14 Å of vacuum between its images, keeping its symmetry, and wasn't tested for distortions or unstable vibrations. Its cell is converged to about 0.3% by its stress, with any steps made between relaxations in fixed cells.", "The space group and the ground state are the bulk crystal's, as are the sizes of the errors in the later notes, though their warnings about the method hold for the layer too.", "The remaining notes are on the crystal's structure and ground state.", "In our tests on compounds of Rh, Ir, Pd, Pt or Au with oxygen or a halogen, the gap in r²SCAN+rVV10 was typically 30 to 50% narrower than HSE06's, which may itself be too wide.", "With spin–orbit coupling a gap in r²SCAN+rVV10 is usually too narrow, so it needn't be nearer the real one than the gap without."], "caution": "Some of these results are doubtful; see the notes after them.", "structure": {"free_layer": {"layer_group_in_its_standard_setting": "p2_1/b11", "cell": {"a": 7.089, "b": 7.585, "gamma": 90.0}, "columns": ["element", "x", "y", "height_Å"], "atoms": [["Au", 0.2526, 0.3666, -0.225], ["Au", 0.7526, 0.1334, -0.225], ["Au", 0.2474, 0.8666, 0.225], ["Au", 0.7474, 0.6334, 0.225], ["Te", 0.4428, 0.6341, -1.259], ["Te", 0.9428, 0.8659, -1.259], ["Te", 0.0572, 0.1341, 1.259], ["Te", 0.5572, 0.3659, 1.259], ["Br", 0.019, 0.4094, -2.097], ["Br", 0.519, 0.0906, -2.097], ["Br", 0.481, 0.9094, 2.097], ["Br", 0.981, 0.5906, 2.097]], "relaxed_in": "r²SCAN+rVV10"}, "bulk_crystal": {"cell": {"a": 6.558, "b": 7.535, "c": 7.23, "beta": 104.19}, "sites": [["Au", "4e", 0.0246, 0.1366, 0.2633], ["Te", "4e", 0.2045, 0.6297, 0.9849], ["Br", "4e", 0.3169, 0.0994, 0.095]], "relaxed_in": "r²SCAN+rVV10", "starting_structure": "a calculated one, made by putting other elements into a structure from the Materials Project or the Crystallography Open Database and relaxing it with the learned potential PET-OMat"}}, "values": {"exfoliation_energy_meV_per_Å2": 18.9, "exfoliation_energy_meV_per_atom": 86, "layer_band_gap_eV": 1.52, "layer_gap_is_direct": false, "layer_least_direct_gap_eV": 1.62, "layer_valence_top_at": "Γ", "layer_conduction_bottom_at": "a point 0.8 of the way from Γ to Y", "layer_band_gap_hse06_eV": 1.96, "layer_band_gap_with_spin_orbit_eV": 1.47, "layer_ionisation_energy_eV": 6.47, "layer_electron_affinity_eV": 4.95, "layer_magnetic_order": "none", "layer_thickness_between_outermost_nuclei_Å": 4.19, "layer_strain_when_freed_percent": {"least": -1.9, "greatest": 0.7}, "layer_spacing_in_the_crystal_Å": 6.36, "shortest_contact_between_layers_Å": 3.39}, "ground_state": {"method": "r²SCAN+rVV10", "program": "dft", "energy_above_hull_meV_per_atom": 0, "magnetic_order": "none"}, "notes_on_the_results": {"notes": ["Where the edges lie is less sure than the gap, since other valleys may come close.", "In HSE06, by the DFT code, at the same positions and without spin–orbit coupling, the layer's gap is 1.96 eV, indirect by 0.10 eV. The crystal's gap in HSE06 is 1.52 eV.", "In the DFT code's r²SCAN+rVV10, the layer's gap is 1.47 eV with spin–orbit coupling and 1.52 eV without."]}, "run_times": {"this_property": ["r²SCAN+rVV10 single point, 14 runs (12 atoms): from 10 s (12 k-points, cell with vacuum) to 53 s (60 k-points) on 4 vCPUs, summing to 5.8 min.", "r²SCAN+rVV10 single point (12 atoms, 60 k-points): 14 s on 16 vCPUs (Intel Xeon).", "r²SCAN+rVV10 relaxation in a fixed cell, 4 runs (12 atoms, 12 k-points, cell with vacuum): from 7 s to 23 s (both of those: 5 steps) on 16 vCPUs, summing to 52 s.", "r²SCAN+rVV10 single point with band energies, 4 runs (12 atoms, 12 k-points, cell with vacuum): from 6 s (bands at 16 k-points) to 31 s (bands at 40 k-points) on 16 vCPUs, summing to 84 s.", "HSE06 single point with band energies (12 atoms, 8 k-points, bands at 5 k-points, cell with vacuum): 27 s on 32 vCPUs (Intel Xeon).", "HSE06 single point with band energies (12 atoms, 40 k-points, bands at 10 k-points): 61 s on 16 vCPUs (Intel Xeon).", "r²SCAN+rVV10+SOC single point with band energies (12 atoms, 9 k-points, bands at 14 k-points, cell with vacuum): 30 s on 16 vCPUs (Intel Xeon).", "Together these used 1.7 vCPU-hours."]}}